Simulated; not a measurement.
{"formula": "Ba2MnSi2O7", "space_group": "P4_2/mnm", "property": "Bader charges", "method": {"name": "r²SCAN+U (U = 1.7 eV on Mn), with Bader's analysis of the density", "program": "our DFT code", "known_error": "In our tests on over 100 crystals, our DFT code's and VASP's mean charges of an element differed by 0.01 e in the median, and by about 0.3 e at most, in perchlorates, where our DFT code's match a calculation with all the electrons."}, "notes": ["Sites are numbered by element in the order of the structure's list, and are given only where an element's atoms differ by 0.05 e or more.", "A Bader charge is not an oxidation state: in a salt it's usually smaller, and in an alloy it also counts how the atoms share the space.", "Our own script averages the atoms' charges, and gives any maximum of the density on a bond between two like atoms of a non-metal or metalloid to those atoms.", "The remaining notes are on the crystal's structure and ground state.", "In our tests on oxides of divalent Mn or Ni, the gap in r²SCAN with a U was mostly too narrow, by up to 1.8 eV.", "r²SCAN+U can choose the wrong magnetic order, or give one to a crystal that really has none."], "caution": "The crystal's structure or ground state is in some doubt; see the notes after the results.", "values": {"mean_charges_e": {"Ba": 1.65, "Mn": 1.51, "Si": 3.3, "O": -1.63}, "charges_of_unlike_sites_e": {"O1": -1.71, "O2": -1.63, "O3": -1.61}, "mean_basin_volumes_Å3": {"Ba": 24.8, "Mn": 12.6, "Si": 2.9, "O": 17.0}}, "structure": {"cell": {"a": 8.28, "c": 10.96}, "sites": [["Ba", "4f", 0.156, 0.156, 0], ["Ba", "4g", 0.3186, 0.6814, 0], ["Mn", "4d", 0, 0.5, 0.25], ["Si", "8j", 0.3652, 0.3652, 0.2162], ["O", "4e", 0, 0, 0.3342], ["O", "8j", 0.3641, 0.3641, 0.3626], ["O", "16k", 0.0779, 0.6968, 0.3482]], "relaxed_in": "r²SCAN+U (U = 1.7 eV on Mn)", "starting_structure": "a calculated one from the Open Quantum Materials Database"}, "ground_state": {"method": "r²SCAN+U", "program": "our DFT code", "energy_above_hull_meV_per_atom": 7, "magnetic_order": "antiferromagnetic"}, "notes_on_the_results": {"notes": ["The remaining notes are on the crystal's structure and ground state.", "The crystal lies 7 meV per atom above another structure of this formula, one from OQMD in space group P-42_1m."]}, "run_times": {"this_property": ["Our DFT code, r²SCAN+U single point with Bader charges (48 atoms, 64 k-points, spin-polarised): 78 s on 16 vCPUs (AMD EPYC)."]}}